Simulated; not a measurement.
{"formula": "Ca3ReO6", "space_group": "P2_1/c", "property": "effective masses", "method": {"name": "r²SCAN without spin–orbit coupling or phonons, as the bare bands' conductivity masses, averaged over each edge's carriers at 300 K", "program": "The DFT code and BoltzTraP2 26.3.1", "known_error": "We have no test on magnets or on bands as narrow as its holes', whose masses depend strongly on the functional, and whose real carriers often hop as small polarons."}, "notes": ["A carrier's mass is the harmonic mean over directions.", "The distance to the next band is the least at one k-point, among the states within 0.1 eV of the edge.", "Spin–orbit coupling on its heavy atoms can change the masses markedly.", "The moments are held in their order, which a real crystal may have lost at 300 K. Another order, even of nearly the same energy, can halve or double a heavy mass.", "The remaining notes are on the crystal's structure and ground state.", "A real form can lie above another if it is made at high pressure or temperature. DFT can also misrank two forms, as r²SCAN puts rutile above anatase, and hcp Co above bcc.", "The magnetic orders were compared without spin–orbit coupling, which is strong on Re, and can change which is lowest.", "r²SCAN can choose the wrong magnetic order, or give one to a crystal that really has none."], "caution": "Some of these results are doubtful; see the notes after them.", "values": {"electron_mass_mₑ": 2.2, "electron_masses_by_direction_mₑ": {"along b": 1.5, "along a": 1.7, "normal to the ab plane": 9.1}, "electron_density_of_states_mass_mₑ": 2.5, "effective_density_of_conduction_states_at_300_K_per_cm3": 9.9e+19, "distance_to_the_next_conduction_band_of_its_spin_eV": 0.0, "hole_mass_mₑ": 5.9, "hole_masses_by_direction_mₑ": {"at 4° from c": 3.6, "along b": 5.5, "at 4° from the normal to the bc plane": 22}, "hole_density_of_states_mass_mₑ": 12, "effective_density_of_valence_states_at_300_K_per_cm3": 1.1e+21, "distance_to_the_next_valence_band_of_its_spin_eV": 0.0}, "structure": {"cell": {"a": 5.496, "b": 5.809, "c": 9.677, "beta": 124.21}, "sites": [["Ca", "2a", 0, 0, 0], ["Ca", "4e", 0.2597, 0.0598, 0.7464], ["Re", "2d", 0.5, 0, 0.5], ["O", "4e", 0.1606, 0.0543, 0.2737], ["O", "4e", 0.2641, 0.6701, 0.0464], ["O", "4e", 0.4028, 0.2208, 0.071]], "relaxed_in": "r²SCAN", "starting_structure": "a calculated one from the Materials Project"}, "ground_state": {"method": "r²SCAN", "program": "dft", "energy_above_hull_meV_per_atom": 6, "magnetic_order": "antiferromagnetic", "kind_of_order_is_decided_in_this_method": false}, "notes_on_the_results": {"notes": ["The gap of these bands, 0.19 eV, is well under HSE06's, 1.28, but HSE06 can overstate the gaps of such compounds, so either may be the nearer.", "The real crystal may be a metal, without these band edges.", "The magnetic cell is twice as large as the crystal's primitive cell. That folds the bands, so the next band can be the same one, brought from another wavevector.", "The remaining notes are on the crystal's structure and ground state.", "The crystal lies 6 meV per atom above another structure of this formula, one from OQMD in space group R-3.", "The magnetic order is undecided, since the lowest states are too close to rank with confidence.", "The gap depends on the order: in r²SCAN and on the same k-points, another state, with a net moment of 1.0 μB per formula unit, has no gap.", "The ground state's band edges weren't searched for again with spin–orbit coupling, so its gap with that may be too wide.", "Without a U, the gap in r²SCAN of a compound with moments on an open d shell can be several times too narrow."]}, "run_times": {"this_property": ["r²SCAN single point with band energies, 6 runs (40 atoms, 180 k-points, spin-polarised): from 58 s (bands at 1 k-point) to 6.1 min (bands at 320 k-points) on 16 vCPUs (AMD EPYC), summing to 17 min.", "BoltzTraP2, band interpolation and Boltzmann transport (40 atoms, 14 bands, 374 irreducible k-points): 9 s on 4 vCPUs (Intel Xeon).", "Together these used 4.6 vCPU-hours."]}}